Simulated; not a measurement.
{"formula": "PtS2", "space_group": "P-3m1", "property": "relaxed structure and ground state", "method": {"name": "r²SCAN-L", "program": "VASP 6.6.1", "in_general": "The crystal is relaxed with density functional theory in VASP, a plane-wave PAW code, using r²SCAN-L, a meta-GGA functional that takes the density's Laplacian in place of the orbitals' kinetic energy, with spin. DFT starts from a learned potential's guess (PET-MAD or PET-OMat) where that lies near the starting structure, and from the starting structure too where the guess goes far. A few collinear magnetic orders are tried wherever a moment survives, and the relaxation keeps the starting symmetry unless such an order lowers it. All this is at 0 K, for perfectly ordered crystals, without zero-point energy, spin–orbit coupling, a Hubbard U or long-range dispersion forces. VASP gives the energies, forces and stresses, and our own optimiser moves the atoms and the cell, with the stress corrected for the finite cutoff. With moments it converges badly in VASP at these settings. In our tests on 16 small magnets a tenth of its runs failed, and only four crystals had a result after four or more hours on 16 CPUs. Four elements that it doesn't take here converged in it to energies that seem too low by over 0.1 eV per atom, and a compound could do the same.", "caveats": ["In our tests this functional took one or more elements, which it isn't run on, to energies that seem too low by over 0.1 eV per atom. A compound could do the same."]}, "values": {"volume_Å3_per_atom": 20.42, "density_g_per_cm3": 7.03, "formation_energy_eV_per_atom": -0.424, "band_gap_eV": 1.09, "least_direct_gap_eV": 1.22, "magnetic_order": "none"}, "structure": {"cell": {"a": 3.564, "c": 5.57}, "sites": [["Pt", "1a", 0, 0, 0], ["S", "2d", "1/3", "2/3", 0.2233]], "relaxed_in": "r²SCAN-L", "starting_structure": "a measured one from the Crystallography Open Database", "before_relaxation": {"space_group": "P-3m1", "cell": {"a": 3.537, "c": 5.019}, "sites": [["Pt", "1a", 0, 0, 0], ["S", "2d", "1/3", "2/3", 0.25]]}}, "measured": ["Measured at an unlisted temperature: a = 3.537 Å and c = 5.019 Å (Zeitschrift für Physikalische Chemie, Abteilung B: Chemie der Elementarprozesse, Aufbau der Materie 2, 349, 1929; COD 1541044). Cells that old were often given in kX units, and so may be 0.2% too short. The relaxed volume is 12.7% larger. In the measured cell, the relaxed fractional coordinates put every atom within 0.14 Å of its measured place."], "notes_on_the_results": {"notes": ["Relaxed PtS₂: space group P-3m1, 3 atoms in the primitive cell, 20.42 Å³ per atom, 7.03 g/cm³", "Neighbours: Pt has 6 S at 2.40 Å [PtS₆ octahedron, angles 84 to 96°]. S has 3 Pt at 2.40 Å. The shortest Pt–Pt distance is 3.56 Å.", "The strongest bonds, judged by their lengths, form layers, and the shortest contact between those is S–S at 3.71 Å.", "Formation energy: −0.424 eV per atom, from fcc Pt (space group Fm-3m) and orthorhombic S₈ (space group Fddd).", "Magnetism: no moments survive from a start with parallel spins.", "Band gap (r²SCAN-L): 1.09 eV, indirect, from a point near k = (0, 0.18, 0.2) to a point near k = (0.01, 0.26, 0.32). At their nearest, the two edges' k-points lie 0.22 Å⁻¹ apart. The least direct gap is 1.22 eV, at a point near k = (0, 0.25, 0.28). Here k is in the reciprocal axes of the conventional cell."]}, "run_times": {"this_calculation": ["VASP, r²SCAN-L single point (3 atoms, 100 k-points, spin-polarised, light settings): 28 s on 4 vCPUs (AMD EPYC).", "The learned potential PET-OMat, finite-difference Hessian to precondition DFT's relaxation, 2 runs (3 atoms): 8 to 9 s each on 4 vCPUs.", "VASP, r²SCAN-L relaxation, 2 runs (3 atoms): 84 s (100 k-points, 4 steps) and 98 s (450 k-points, 3 steps) on 4 vCPUs (Intel Xeon).", "VASP, r²SCAN-L single point with band energies (3 atoms, 196 k-points, bands at 200 k-points): 89 s on 4 vCPUs (Intel Xeon).", "Together these used 21 vCPU-minutes."]}}